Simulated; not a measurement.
{"material": "amorphous Al₆₆Hf₂₈Si₆ oxynitride with 18% N", "family": "amorphous high-κ oxides", "design": {"base": "Al", "second": "Si", "second_percent": 6, "third": "Hf", "third_percent": 28, "fourth": null, "fourth_percent": 0, "nitrogen": 18}, "nominal_atomic_percent": {"Al": 26.07, "Hf": 11.06, "N": 10.89, "O": 49.62, "Si": 2.37}, "method": "One cell of this glass, which learned potentials quenched from the melt and DFT then relaxed. One cell's values scatter about the glass's. Springs kept the hot anions from pairing. So fast a quench leaves more disorder than a real glass has, and the composition may really crystallise or unmix. VASP then calculated the cells in r²SCAN+rVV10 at one k-point, without spin. A cell counts as relaxed if no force is over 0.15 eV/Å. A learned potential proposes how the ions follow a strain or a field, and directions in which it slides are pinned. That can leave one cell's modulus a fifth too high. The moduli are Voigt's averages, an upper bound. Neighbours are counted within 1.32 times the cation's usual distance to its three nearest anions, and their means are over the cations. The mean bond length averages each kind of bond's median. The formation energy is from the elements' crystals and molecules, whose runs had their own cutoff and k-meshes, with no correction. The electrons' responses are plain r²SCAN's. The spectrum is of independent electrons on a finer mesh, with the empty bands raised by HSE06's shift. Tauc's line is fitted where α is 30,000 to 200,000 per cm, and no gap is given where it ends well below the cells' lowest transitions. The index is at 633 nm, from ε∞ in a finite field, with that spectrum's dispersion.", "check_against_measurements": {"summary": "Against measurements on dense films and bulk glasses of oxides and oxynitrides, this method's mean error, and its root-mean-square error in a change, were: density 1% low and 5% (45 cases); Young's modulus 18% low and 21% (29 cases); index 1% high and 3% (34 cases); dielectric constant κ 3% low and 37% (76 cases); Tauc gap 13% low and 23% (31 cases, and 1 with no value). Over amorphous materials of all sorts, they were 1% high and 2% for 50 bond lengths, and 1% high and 13% for 53 coordination numbers. No formation energy or thermal conductivity was compared.", "properties": {"density": {"bar": "met", "least_change_taken_as_resolved": "12%"}, "Young's modulus": {"bar": "missed, with an error in a change of 21% (23% among films), against a bar of 11% and 64% for predicting no change", "least_change_taken_as_resolved": "26%"}, "refractive index": {"bar": "missed, with an error in a change of 4.1% among films, against a bar of 3.5% and 19% for predicting no change", "least_change_taken_as_resolved": "7%"}, "dielectric constant κ": {"bar": "missed, with an error in a change of 37% (45% among films), against a bar of 15% and 90% for predicting no change", "least_change_taken_as_resolved": "57%"}, "Tauc gap": {"bar": "missed, with an error in a change of 23%, against a bar of 9% and 39% for predicting no change", "least_change_taken_as_resolved": "26%"}, "mean bond length": {"bar": "missed, with an error in a change of 2.7% among films, against a bar of 2% and 22% for predicting no change", "least_change_taken_as_resolved": "4%"}, "mean coordination number": {"bar": "missed, with an error in a change of 13% (15% among films), against a bar of 10% and 69% for predicting no change", "least_change_taken_as_resolved": "17%"}}}, "atoms_in_the_cell": {"Al": 25, "Hf": 11, "N": 11, "O": 49, "Si": 3}, "density_g_per_cm3": 5.371, "youngs_modulus_gpa": 157.891, "mean_coordination": 4.897, "mean_bond_length_angstrom": 1.912, "formation_energy_ev_per_atom": -2.942, "static_dielectric_constant": 11.201, "refractive_index": 1.899, "tauc_gap_ev": 4.746, "bulk_modulus_gpa": 133.035, "shear_modulus_gpa": 60.625, "electronic_dielectric_constant": 3.51, "hse06_gap_between_levels_at_gamma_ev": 4.246, "failures": [], "structure_from_the_learned_potential": {"cubic_cell_side_angstrom": 10.434, "positions_angstrom": {"Al": [[0.003, 0.026, 3.868], [7.847, 4.31, 8.146], [5.204, 5.611, 6.826], [0.638, 7.836, 3.918], [1.908, 6.951, 6.751], [4.435, 1.713, 2.137], [1.309, 2.117, 2.98], [5.769, 6.394, 2.375], [9.872, 8.999, 6.18], [10.122, 2.297, 0.879], [7.425, 9.963, 0.635], [1.749, 4.86, 4.454], [5.707, 9.116, 2.576], [4.457, 4.002, 4.265], [2.31, 7.523, 9.344], [3.136, 1.856, 5.148], [1.514, 3.787, 6.886], [9.784, 8.632, 9.382], [7.695, 7.223, 7.861], [6.2, 9.874, 8.076], [5.522, 7.472, 10.114], [3.525, 9.928, 7.369], [7.647, 1.898, 9.508], [5.692, 4.015, 0.264], [7.458, 2.13, 2.224]], "Hf": [[2.896, 1.865, 9.996], [4.678, 7.913, 5.134], [7.279, 4.313, 4.626], [7.856, 7.73, 4.43], [5.744, 0.705, 5.19], [2.42, 4.396, 1.454], [0.829, 9.92, 1.04], [0.04, 5.665, 9.909], [0.438, 1.115, 8.083], [9.782, 5.028, 2.571], [8.598, 1.835, 6.246]], "N": [[2.185, 3.453, 8.537], [5.781, 9.009, 0.733], [0.374, 3.993, 1.02], [2.624, 2.293, 1.689], [9.506, 8.82, 4.087], [10.351, 1.084, 2.312], [4.597, 2.16, 3.987], [3.93, 3.736, 10.42], [1.469, 9.117, 2.833], [2.286, 5.782, 10.325], [1.861, 0.899, 4.253]], "O": [[6.841, 5.696, 7.796], [4.243, 5.507, 8.338], [4.635, 7.596, 3.084], [2.727, 3.514, 5.507], [2.708, 8.358, 7.706], [4.054, 0.97, 6.326], [6.442, 8.142, 8.69], [6.265, 6.701, 5.538], [9.533, 6.306, 1.147], [3.65, 6.456, 6.012], [9.357, 4.431, 8.926], [7.089, 0.261, 9.464], [9.825, 0.332, 5.63], [7.043, 0.374, 2.176], [2.306, 0.647, 8.129], [0.857, 7.981, 5.711], [3.85, 8.08, 10.088], [0.888, 8.309, 10.188], [5.787, 4.941, 3.354], [4.649, 1.009, 0.447], [6.251, 9.342, 4.312], [8.996, 7.153, 9.014], [4.592, 10.191, 8.824], [9.169, 9.555, 0.346], [1.125, 6.568, 8.295], [2.682, 10.19, 0.285], [0.724, 3.643, 3.663], [8.273, 3.613, 2.9], [7.059, 7.585, 2.594], [6.744, 3.419, 9.31], [3.155, 9.189, 4.974], [1.228, 5.346, 6.075], [8.573, 5.816, 4.242], [10.119, 9.626, 7.932], [3.173, 4.844, 3.328], [8.341, 8.13, 6.495], [8.864, 1.835, 8.266], [5.448, 4.205, 5.76], [5.778, 5.894, 0.62], [0.288, 2.517, 6.63], [4.149, 10.274, 2.796], [0.88, 6.167, 3.456], [5.936, 2.867, 1.625], [0.654, 1.341, 10.115], [6.97, 0.674, 6.838], [7.328, 2.04, 4.612], [8.392, 2.112, 0.637], [8.116, 3.795, 6.447], [5.191, 9.275, 6.62]], "Si": [[4.321, 9.787, 0.004], [2.721, 9.962, 3.627], [3.14, 4.699, 9.232]]}}, "structure_relaxed_by_dft": {"cubic_cell_side_angstrom": 10.421, "positions_angstrom": {"Al": [[0.021, 0.032, 3.869], [7.834, 4.294, 8.131], [5.205, 5.612, 6.825], [0.639, 7.834, 3.908], [1.903, 6.941, 6.744], [4.435, 1.727, 2.135], [1.314, 2.12, 2.969], [5.755, 6.392, 2.368], [9.864, 8.981, 6.169], [10.103, 2.293, 0.865], [7.41, 9.944, 0.628], [1.742, 4.863, 4.451], [5.724, 9.112, 2.571], [4.444, 4.009, 4.286], [2.308, 7.501, 9.337], [3.128, 1.863, 5.153], [1.49, 3.795, 6.883], [9.771, 8.599, 9.371], [7.684, 7.208, 7.847], [6.19, 9.862, 8.053], [5.507, 7.451, 10.084], [3.514, 9.917, 7.362], [7.634, 1.884, 9.494], [5.687, 4.0, 0.269], [7.453, 2.111, 2.238]], "Hf": [[2.892, 1.867, 9.977], [4.665, 7.901, 5.124], [7.269, 4.3, 4.614], [7.846, 7.722, 4.425], [5.721, 0.696, 5.171], [2.413, 4.407, 1.463], [0.813, 9.907, 1.034], [0.048, 5.635, 9.901], [0.423, 1.096, 8.053], [9.763, 5.023, 2.576], [8.579, 1.822, 6.229]], "N": [[2.185, 3.467, 8.525], [5.772, 8.99, 0.722], [0.374, 3.99, 1.0], [2.631, 2.31, 1.691], [9.499, 8.819, 4.095], [10.338, 1.092, 2.309], [4.589, 2.169, 3.993], [3.932, 3.728, 10.401], [1.468, 9.118, 2.832], [2.305, 5.787, 10.323], [1.863, 0.907, 4.242]], "O": [[6.836, 5.68, 7.788], [4.249, 5.536, 8.339], [4.632, 7.597, 3.081], [2.716, 3.522, 5.5], [2.706, 8.342, 7.699], [4.046, 0.978, 6.328], [6.428, 8.128, 8.664], [6.254, 6.7, 5.553], [9.518, 6.298, 1.145], [3.632, 6.438, 5.998], [9.349, 4.41, 8.9], [7.078, 0.249, 9.444], [9.845, 0.332, 5.652], [7.027, 0.352, 2.18], [2.298, 0.649, 8.12], [0.865, 7.972, 5.701], [3.84, 8.075, 10.076], [0.888, 8.293, 10.176], [5.78, 4.951, 3.365], [4.641, 1.007, 0.45], [6.256, 9.313, 4.316], [8.983, 7.124, 9.002], [4.585, 10.183, 8.809], [9.15, 9.532, 0.342], [1.129, 6.542, 8.289], [2.671, 10.182, 0.294], [0.726, 3.651, 3.637], [8.264, 3.606, 2.888], [7.05, 7.58, 2.585], [6.734, 3.403, 9.294], [3.155, 9.192, 4.982], [1.202, 5.348, 6.062], [8.56, 5.807, 4.238], [10.118, 9.585, 7.925], [3.176, 4.852, 3.338], [8.332, 8.119, 6.486], [8.847, 1.813, 8.25], [5.444, 4.202, 5.768], [5.773, 5.881, 0.615], [0.272, 2.526, 6.616], [4.163, 10.272, 2.809], [0.891, 6.167, 3.438], [5.935, 2.857, 1.632], [0.645, 1.332, 10.094], [6.947, 0.677, 6.821], [7.323, 2.02, 4.577], [8.373, 2.089, 0.638], [8.092, 3.778, 6.435], [5.181, 9.27, 6.601]], "Si": [[4.315, 9.772, 0.006], [2.723, 9.956, 3.624], [3.15, 4.706, 9.225]]}}, "run_times": ["melt and quench on the learned potential PET-MAD-S 1.6 (with VASP's single points, to correct its pressure), 6 runs (99 to 101 atoms): 5,499 to 7,587 s each on 4 vCPUs (AMD EPYC).", "r²SCAN+rVV10 relaxation in VASP, 6 runs (99 to 101 atoms): 293 to 428 s each on 16 vCPUs (AMD EPYC, Intel Xeon).", "r²SCAN response to a field in VASP, 4 runs (99 to 101 atoms): 444 to 823 s each on 16 vCPUs (AMD EPYC, Intel Xeon).", "r²SCAN+rVV10 force constants in VASP, 4 runs (99 to 101 atoms): 504 to 853 s each on 16 vCPUs (AMD EPYC, Intel Xeon).", "r²SCAN+rVV10 elastic constants in VASP, 6 runs (99 to 101 atoms): 667 to 1,095 s each on 16 vCPUs (AMD EPYC, Intel Xeon).", "HSE06 levels in VASP, 4 runs (99 to 101 atoms): 128 to 161 s each on 16 vCPUs (AMD EPYC).", "r²SCAN optical spectrum in VASP, 4 runs (99 to 101 atoms): 448 to 863 s each on 16 vCPUs (AMD EPYC, Intel Xeon)."]}